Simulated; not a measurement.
{"formula": "Nd2MoO6", "space_group": "I4_1/acd", "property": "electric field gradients and quadrupole couplings", "method": {"name": "r²SCAN", "program": "our DFT code", "known_error": "In our tests on 74 crystals, 83 quadrupole couplings of various elements lay typically 10% from the measured ones, and within 25% four times in five, though small ones can be far off."}, "notes": ["The gradients are for atoms at rest. Vzz is the tensor's principal value of largest size. A coupling is the size of eQVzz/h, for the isotope's tabulated quadrupole moment Q (Stone, IAEA, INDC(NDS)-0833, 2021). A site's number counts its element's sites in the structure's order.", "Any hyperfine field from the 4f moments of Nd is left out.", "The remaining notes are on the crystal's structure and ground state.", "Nd is calculated as trivalent, with its 4f electrons held in the core, so their moment and levels are left out. Its PAW file is pslibrary's, regenerated with an added f projector that was set by agreement with VASP.", "The gap in r²SCAN is usually too narrow, but the 4f levels that are left out, above all Pr's and Tb's, can really lie inside a wide gap, and make the real one narrower still."], "caution": "Some of these results are doubtful; see the notes after them.", "values": {"sites": {"Nd": {"Vzz_1e21_V_per_m2": null}, "Mo": {"Vzz_1e21_V_per_m2": -11.1, "asymmetry": 0.0, "isotope": "95Mo", "quadrupole_coupling_size_MHz": 5.9, "highest_NQR_line_MHz": 1.77}, "O1": {"Vzz_1e21_V_per_m2": 0.98, "asymmetry": 0.54, "Vzz_axis": "at 86° to its shortest bond (to Nd)", "isotope": "17O", "quadrupole_coupling_size_MHz": 0.608, "highest_NQR_line_MHz": 0.174}, "O2": {"Vzz_1e21_V_per_m2": -3.29, "asymmetry": 0.82, "Vzz_axis": "at 85° to its shortest bond (to Mo)", "isotope": "17O", "quadrupole_coupling_size_MHz": 2.04, "highest_NQR_line_MHz": 0.555}}}, "structure": {"origin_choice": 2, "cell": {"a": 5.693, "c": 31.704}, "sites": [["Nd", "16d", 0, 0.25, 0.0381], ["Mo", "8a", 0, 0.25, 0.375], ["O", "16e", 0.2439, 0, 0.25], ["O", "32g", 0.1688, 0.0783, 0.8391]], "relaxed_in": "r²SCAN", "starting_structure": "a calculated one from the Materials Project"}, "ground_state": {"method": "r²SCAN", "program": "our DFT code", "energy_above_hull_meV_per_atom": 0, "magnetic_order_without_4f_moments": "none"}, "notes_on_the_results": {"notes": ["In 10²¹ V/m², Vzz comes out as +7.33 (asymmetry 0.47) at Nd. That isn't given as a value, since the 4f electrons are frozen as a round shell, which leaves out their own gradient.", "By Löwdin's projections, O1's p orbital along the axis of Vzz holds 1.66 electrons, and the two across it 1.66 each on average; O2's p orbital along the axis of Vzz holds 1.68 electrons, and the two across it 1.58 each on average. These counts move charge from anions to cations, so they compare only between sites with like neighbours, and to about 0.03 electron. In our tests an imbalance of under 0.2 electron followed the gradient poorly.", "Where the asymmetry is near 1, Vzz's sign and axis say little."]}, "run_times": {"this_property": ["Our DFT code, r²SCAN single point with electric field gradients (36 atoms, 100 k-points): 17 s on 16 vCPUs (AMD EPYC).", "Our DFT code, r²SCAN single point (36 atoms, 100 k-points): 21 s on 16 vCPUs (AMD EPYC).", "Together these used 10 vCPU-minutes."]}}